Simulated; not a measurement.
{"formula": "Pt2Ag4Au3", "space_group": "P-1", "property": "Mössbauer parameters", "of": {"nucleus": "197Au"}, "method": {"name": "r²SCAN", "program": "dft", "known_error": "Those of linear gold(I) were 11 to 38% too small, and those of square-planar gold(III) up to 1.9 mm/s off, most of all where the measured one is near zero."}, "notes": ["Spin–orbit coupling is left out, which can move the gradients at and beside Pt and Au. In our tests it moved some heavy elements' by next to nothing, and Bi's in Bi₂Se₃ by over half."], "values": {"sites": {"Au1": {"isomer_shift_mm_per_s": null, "quadrupole_splitting_mm_per_s": -1.3, "Vzz_1e21_V_per_m2": -12.0, "asymmetry": 0.36, "Vzz_axis": "towards a neighbouring Pt"}, "Au2": {"isomer_shift_mm_per_s": null, "quadrupole_splitting_mm_per_s": 0.59, "Vzz_1e21_V_per_m2": 5.4, "asymmetry": 0.43, "Vzz_axis": "towards a neighbouring Ag"}}}, "structure": {"cell": {"a": 4.971, "b": 4.978, "c": 7.034, "alpha": 90.11, "beta": 88.93, "gamma": 60.28}, "sites": [["Pt", "2i", 0.3366, 0.6654, 0.6654], ["Ag", "2i", 0.0003, 0.3348, 0.6663], ["Ag", "2i", 0.3347, 0.3355, 0.0002], ["Au", "1a", 0, 0, 0], ["Au", "2i", 0.3316, 0.9976, 0.3335]], "relaxed_in": "r²SCAN", "starting_structure": "a calculated one from the Alexandria database"}, "ground_state": {"method": "r²SCAN", "program": "dft", "energy_above_hull_meV_per_atom": 34, "magnetic_order": "none"}, "notes_on_the_results": {"notes": ["The parameters are for atoms at rest. Velocities are for the γ ray of 77.3 keV. The splitting has the sign of eQVzz, for the ground level's tabulated quadrupole moment Q of +547 mb (Stone, IAEA, INDC(NDS)-0833, 2021). A site's number counts its element's sites in the structure's order.", "At Au1 the isomer shift comes out as +0.78 mm/s.", "At Au2 the isomer shift comes out as +0.15 mm/s.", "By Löwdin's projections in the DFT code, Au1's d orbitals hold 9.78 electrons, and dxy + dx²−y² − (dxz + dyz)/2 − dz² is +0.03, with z along the axis of Vzz; Au2's d orbitals hold 9.76 electrons, and dxy + dx²−y² − (dxz + dyz)/2 − dz² is −0.01, with z along the axis of Vzz. These counts move charge from anions to cations, so they compare only between sites with like neighbours, and to about 0.03 electron. A positive imbalance makes Vzz more positive, but uneven p orbitals, which aren't counted, often outweigh it.", "The isomer shift is against a source in Pt, from the density at the nucleus by a straight line that is fitted to the measured shifts of 12 sites. It misses those by nearly a fifth of their range, so the shift isn't given as a value."]}, "run_times": {"this_property": ["r²SCAN single point with electric field gradients (9 atoms, 2,856 k-points): 2.6 min on 16 vCPUs (Intel Xeon).", "r²SCAN single point with electric field gradients on a coarser k-mesh as a check (9 atoms, 1,352 k-points): 85 s on 16 vCPUs (Intel Xeon).", "r²SCAN single point (9 atoms, 600 k-points): 28 s on 16 vCPUs (Intel Xeon).", "Together these used 72 vCPU-minutes."]}}